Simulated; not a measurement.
{"formula": "CuSbAs2", "space_group": "I-42d", "property": "orbital make-up of the electronic states", "method": {"name": "r²SCAN+rVV10, with Löwdin's projections of the states", "program": "our DFT code", "known_error": "In our tests on 61 crystals, our DFT code and VASP agreed within 0.05 eV on a centre and 1 point on a share nine times in ten, but another choice of orbitals often changes a share by 10 to 60% of itself, and typically moves a centre by 0.1 eV, or by 0.3 for an early metal's d and 0.7 for a metal's p."}, "notes": ["Our DFT code projects the states on free atoms' orbitals, made orthogonal by Löwdin's method, and our own script averages over energy, so counts and shares are approximate.", "A shell's centre is the mean energy of the middle 80% of its filled states, over all its element's atoms, and its marks are the means around their 10% and 90% points. Its count includes its share of the bonds, so a formally empty shell has one too.", "Energies are from the Fermi level, and states are counted down to −12 eV, or −17 for Sb 5s, Sb 5p, As 4s and As 4p. A shell may have gaps between its marks, so its centre is a mean and needn't be a level. Weight in a distant band can pull a mark far out, and the centre too.", "Densities of states are of both spins, and are converged to about 5%, except beside narrow peaks and in dips. Those at the Fermi level are averaged over about 0.1 eV, so beside a steep edge they take in its tail.", "The rest of the states lies in shells that aren't named, such as most elements' outer s, or in no orbital, as between the atoms. Most metals' empty p shells aren't projected on, so their neighbours' counts and shares take in part of that weight.", "These states are calculated without spin–orbit coupling, which would split Sb 5p."], "values": {"filled_shells": {"Cu 3d": {"electrons_per_atom": 9.7, "centre_eV": -3.31, "lower_mark_eV": -4.4, "upper_mark_eV": -2.0}, "Sb 5s": {"electrons_per_atom": 1.6, "centre_eV": -10.63, "lower_mark_eV": -13.7, "upper_mark_eV": -6.3}, "Sb 5p": {"electrons_per_atom": 2.9, "centre_eV": null, "lower_mark_eV": null, "upper_mark_eV": -1.8}, "As 4s": {"electrons_per_atom": 1.7, "centre_eV": -11.56, "lower_mark_eV": -13.5, "upper_mark_eV": -5.4}, "As 4p": {"electrons_per_atom": 3.7, "centre_eV": -3.83, "lower_mark_eV": -7.0, "upper_mark_eV": -1.1}}, "states_at_the_fermi_level_per_eV_per_atom": 0.089, "mean_states_per_eV_per_atom_in_ranges_from_the_fermi_level": {"−1.5 to 0 eV": 0.34, "−0.3 to 0 eV": 0.091, "0 to 0.3 eV": 0.11, "0 to 1.5 eV": 0.46}, "shares_at_the_fermi_level_percent": {"As 4p": 60, "Cu 3d": 14, "Sb 5s": 8, "Sb 5p": 7, "As 4s": 5, "the rest": 6}, "states_at_the_fermi_level_per_eV_per_atom_of_its_element": {"Cu 3d": 0.049, "Sb 5s": 0.029, "Sb 5p": 0.026, "As 4s": 0.008, "As 4p": 0.11}}, "structure": {"cell": {"a": 5.745, "c": 11.568}, "sites": [["Cu", "4a", 0, 0, 0], ["Sb", "4b", 0, 0, 0.5], ["As", "8d", 0.2059, 0.25, 0.125]], "relaxed_in": "r²SCAN+rVV10", "starting_structure": "a calculated one from the Alexandria database"}, "ground_state": {"method": "r²SCAN+rVV10", "program": "our DFT code", "energy_above_hull_meV_per_atom": 67, "magnetic_order": "none"}, "notes_on_the_results": {"notes": ["Part of Sb 5p lies far down, among the s bands, which pull its lower mark down to −11.2 eV, and can pull its centre too, which comes out at −4.82 eV, so neither is given as a value.", "Within 1.5 eV of the Fermi level the density of states, per eV and atom and averaged over about 0.1 eV, is highest (0.77) at +0.65 eV. Within 1.5 eV of the Fermi level it is lowest (0.072) at +0.05 eV."]}, "run_times": {"this_property": ["Our DFT code, r²SCAN+rVV10 single point with density of states (8 atoms, 7×7×7 k-mesh, 13×13×13 k-mesh for the density of states): 25 s on 16 vCPUs (AMD EPYC)."]}}